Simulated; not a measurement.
{"case": "S in place of Si at the interface of CoSi₂(001) on Si(001), sevenfold", "method": "The results below are calculated by density functional theory, and not measured. Each follows the name of its functional. The learned potential PET-MAD relaxed 226 starting structures. From its lowest and displacements of the best, r²SCAN in our DFT code (PAW, 500 eV, Gaussian smearing of 0.1 eV) relaxed 28 to 0.02 eV/Å on a shifted 3×3 k-mesh, and gave the listed sites' values on 6×6. The slab has a dipole correction. Its two ends are held, at the distance that PET-MAD's relaxation or else the clean cell gave, unless r²SCAN's stress across it was over 0.3 GPa and so reset that. HSE06, also in our DFT code, ran on the whole cell at r²SCAN's structures. Its value is its difference from r²SCAN on 4×4, added to r²SCAN's. Taking that on 3×3 instead moves the energies and shifts that are given by up to 0.10 eV. For 5 of HSE06's sites our DFT code warned that a state with a gap or unpaired electrons might lie lower, which wasn't pursued. Band edges are the bulk crystal's in the same functional, placed in the cell by the potential at its atoms. For the lower density, only each region's lowest site, and any undistorted rival of a distorted one, were relaxed again by r²SCAN in a wider cell, with spin where they had it and values on 3×3. The meshes leave a change of under about 0.03 eV between the densities unresolved. A site has spin only where a moment is given. Nothing has spin–orbit coupling.", "check_against_measurements": "This method failed its check against measurements: r²SCAN missed 14 segregation and partition energies at silicides and germanides by 0.46 eV (root mean square), against 0.28 eV for guessing zero, though nearly all of those rest on one study each and about half weren't at equilibrium. Its shifts at the lowest site missed 22 measured changes in the effective barrier, mostly at unknown densities of dopant, by 0.26 eV, against 0.29 eV for guessing no change, and had the right sign for only 11 of the 15 that were 0.1 eV or more. No measurement tested the segregation energy from the semiconductor's interior, which site is lowest, the barriers themselves, or any value in HSE06 or at the lower density.", "numerical_checks": "In 24 cases at contacts, r²SCAN single points in VASP came within 0.08 eV of our DFT code's for one segregation energy each and any shift, and a finer k-mesh moved those by up to 0.04 eV. A longer search found no lower site for that energy but for a form of Se in Si that only a dense sheet can take. A slab thinner by a fifth moved four dopants' energies at one contact by up to 0.07 eV from the semiconductor's interior and 0.13 eV from the metal's.", "limits": "This is one ordered interface at 0 K, with one dopant atom in each cell. It has no steps, dislocations, vacancies, clusters or second phases, which can dominate a real sample, and nothing tests whether so much of the dopant would dissolve.", "interface": "Calculated figures here are r²SCAN's, unless another method is named. CoSi₂ (fluorite type, space group Fm-3m, with a = 5.32 Å before straining) is laid with its (001) face on Si(001), and its [1 0 0] direction along the semiconductor's [1 0 0]. The semiconductor has r²SCAN's own lattice, and the contact is strained to fit it, by +2.4% both along that direction and across it. That leaves it under a mean tension of 3.8 GPa, which a relaxed film lacks. That stress lowers a dopant's energy inside the contact by about 0.12 eV for each 5 Å³ that it adds, and does the opposite for one that shrinks the crystal. The Si ends in a plane of 4 Si, with 2 bonds between those atoms. The next plane has 4 Co, and the one over it 8 Si. The bonds from the semiconductor to the contact, up to 1.2 times the sum of the covalent radii, are 12 Si–Co of 2.31 to 2.33 Å and 4 Si–Si of 2.48 Å. Each Co atom at the interface has seven Si neighbours. The slab has 30 Å of the semiconductor under 14 Å of the contact. The contact's far face is held on the strained crystal's sites, and is bare. Hydrogen closes every bond of the semiconductor's far face. The learned potential PET-MAD searched over where each crystal ends and how the two lie, with single atoms of Co and Si added or removed, and r²SCAN relaxed 10 of its lowest structures. This one was picked for its whole plane of sevenfold Co, and lay about 0.1 J/m² over the lowest. Short anneals with that potential then found no lower arrangement of the same atoms. The search may have missed a lower structure, and kept only abrupt ones, so any mixing or further reaction of the two crystals is left out. The structure wasn't compared with a measured one.", "definitions": "The segregation energy is that of the cell with S on the lowest site found at the interface, less that with it on the lowest found in one side's interior, both in place of Si. It is negative where the dopant prefers the interface, which reaches from about 3.8 Å under the boundary to 3.8 Å over it. The boundary is the height at which Si, below, meets CoSi₂. The energies in sites count from that lowest site at the interface. Every cell is neutral and has one dopant, so in an interior too the dopants form a sheet. Its carriers can pass to the other side, 1 to 2 nm away, so that reference isn't a bulk crystal's at a set Fermi level. The shift is the doped cell's barrier for electrons less the clean cell's, from the electrostatic potential at the deep atoms of each side, so that it includes any band bending in the first 1 to 2 nm. The barrier for holes changes by as much the other way. A barrier lies between the Fermi level and a band edge of bulk Si, and is negative where the Fermi level is in that band. S was also tried in place of Co or as an interstitial, with DFT only where the potential put that near the lowest. Sites that replace different atoms are compared at the chemical potentials that the crystals Si and CoSi₂ set.", "warnings": ["In r²SCAN the fit leaves CoSi₂ under a mean tension of 3.8 GPa, which can move a misfitting dopant's energy there by tenths of an eV from a relaxed film's.", "Some of these results are doubtful; see the notes after them."], "dopant_density_in_1e14_per_cm2": 1.69, "segregation_energy_eV": {"from the interior of Si": {"r2SCAN": -1.12, "HSE06": -1.35}, "from the interior of CoSi₂": {"r2SCAN": -0.71, "HSE06": -0.49}}, "electron_barrier_shift_eV": {"r2SCAN": -0.16, "HSE06": -0.18}, "lowest_site_at_the_interface": {"relaxed_in": "r2SCAN", "place": "the first atomic layer of Si", "sort": "in place of Si", "height_over_the_boundary_A": -0.6, "neighbours": "2 Co at 2.24 Å", "replaces_atom": 88}, "partition_energy_eV": {"inside CoSi₂ less inside Si": {"r2SCAN": -0.4, "HSE06": -0.87}}, "barriers_eV": {"r2SCAN": {"clean": {"for electrons": 0.49, "for holes": 0.28}, "doped": {"for electrons": 0.33, "for holes": 0.44}}, "HSE06": {"clean": {"for electrons": 0.68, "for holes": 0.47}, "doped": {"for electrons": 0.5, "for holes": 0.65}}}, "at_a_lower_density_in_r2SCAN": {"dopant_density_in_1e14_per_cm2": 0.84, "segregation_energy_eV": {"from the interior of Si": -1.21, "from the interior of CoSi₂": -0.51}, "electron_barrier_shift_eV": -0.09, "neighbours_at_the_interface": "2 Co at 2.24 Å and 2 Si at 2.48 Å"}, "over_all_sorts_of_site_in_r2SCAN": {"lowest_sort": {"at the interface": "as an interstitial", "inside Si": "in place of Si", "inside CoSi₂": "in place of Co"}, "segregation_energy_eV": {"from the interior of Si": -1.4, "from the interior of CoSi₂": -0.86}, "electron_barrier_shift_eV": 0.06}, "sites": [{"relaxed_in": "r2SCAN", "place": "the interior of Si", "sort": "in place of Si", "height_over_the_boundary_A": -16.8, "neighbours": "4 Si at 2.47 to 2.48 Å", "replaces_atom": 43, "counts_as_the_interface": false, "energy_eV": {"r2SCAN": 1.12, "HSE06": 1.35}, "raises_the_upper_ends_levels_against_the_lowers_by_eV": {"r2SCAN": 0.57}}, {"relaxed_in": "r2SCAN", "place": "the seventh atomic layer of Si", "sort": "in place of Si", "height_over_the_boundary_A": -8.6, "neighbours": "4 Si at 2.40 to 2.54 Å", "replaces_atom": 49, "counts_as_the_interface": false, "energy_eV": {"r2SCAN": 1.02}, "raises_the_upper_ends_levels_against_the_lowers_by_eV": {"r2SCAN": 0.49}}, {"relaxed_in": "r2SCAN", "place": "the third atomic layer of Si", "sort": "in place of Si", "height_over_the_boundary_A": -3.3, "neighbours": "3 Si at 2.30 to 2.41 Å", "replaces_atom": 86, "counts_as_the_interface": true, "energy_eV": {"r2SCAN": 0.3, "HSE06": 0.38}, "electron_barrier_shift_eV": {"r2SCAN": -0.5, "HSE06": -0.64}}, {"relaxed_in": "r2SCAN", "place": "the first atomic layer of Si", "sort": "in place of Si", "height_over_the_boundary_A": -0.6, "neighbours": "2 Co at 2.24 Å", "replaces_atom": 88, "counts_as_the_interface": true, "energy_eV": {"r2SCAN": 0.0, "HSE06": 0.0}, "electron_barrier_shift_eV": {"r2SCAN": -0.16, "HSE06": -0.18}}, {"relaxed_in": "r2SCAN", "place": "the interface", "sort": "as an interstitial", "height_over_the_boundary_A": -0.3, "neighbours": "2 Co at 2.17 Å and 1 Si at 2.29 Å", "counts_as_the_interface": true, "energy_eV": {"r2SCAN": -0.29, "HSE06": -0.33}, "electron_barrier_shift_eV": {"r2SCAN": 0.06, "HSE06": 0.11}}, {"relaxed_in": "r2SCAN", "place": "the first atomic layer of CoSi₂", "sort": "in place of Co", "height_over_the_boundary_A": 0.8, "neighbours": "3 Si at 2.14 to 2.40 Å", "replaces_atom": 101, "moved_off_that_site_A": 0.7, "counts_as_the_interface": true, "energy_eV": {"r2SCAN": -0.04}, "electron_barrier_shift_eV": {"r2SCAN": 0.0}}, {"relaxed_in": "r2SCAN", "place": "the second atomic layer of CoSi₂", "sort": "in place of Si", "height_over_the_boundary_A": 1.7, "neighbours": "4 Co at 2.22 to 2.24 Å", "replaces_atom": 103, "counts_as_the_interface": true, "energy_eV": {"r2SCAN": 0.2}, "electron_barrier_shift_eV": {"r2SCAN": -0.02}}, {"relaxed_in": "r2SCAN", "place": "the second atomic layer of CoSi₂", "sort": "in place of Si", "height_over_the_boundary_A": 1.9, "neighbours": "4 Co at 2.21 to 2.23 Å", "replaces_atom": 110, "counts_as_the_interface": true, "energy_eV": {"r2SCAN": 0.33}, "electron_barrier_shift_eV": {"r2SCAN": 0.01}}, {"relaxed_in": "r2SCAN", "place": "the interior of CoSi₂", "sort": "in place of Co", "height_over_the_boundary_A": 8.3, "neighbours": "8 Si at 2.53 to 2.56 Å", "replaces_atom": 131, "counts_as_the_interface": false, "energy_eV": {"r2SCAN": 0.58}}, {"relaxed_in": "r2SCAN", "place": "the interior of CoSi₂", "sort": "in place of Si", "height_over_the_boundary_A": 9.6, "neighbours": "4 Co at 2.22 to 2.25 Å", "replaces_atom": 149, "counts_as_the_interface": false, "energy_eV": {"r2SCAN": 0.71, "HSE06": 0.49}}], "change_in_an_electrons_potential_energy": {"about": "In r²SCAN, with the dopant on that lowest site: the median over the other atoms in slices of 4 Å, against the deep atoms of Si.", "height_over_the_boundary_A": [-30, -26, -22, -18, -14, -10, -6, -2, 2, 6, 10, 14], "eV": [0.0, 0.0, 0.0, 0.0, 0.0, 0.0, -0.01, 0.03, 0.1, 0.15, 0.16, 0.16]}, "structures": {"about": "Cartesian positions in Å, both relaxed in r²SCAN. The doped one has the lowest site at the interface, and began from PET-MAD's relaxed structure. Atoms count from 1.", "cell": [[7.6993, 0.0, 0.0], [0.0, 7.6993, 0.0], [0.0, 0.0, 59.48]], "boundary_z": 38.18, "held_atoms": [1, 2, 9, 10, 17, 18, 25, 26, 33, 34, 35, 36, 37, 38, 39, 40, 146, 147, 148, 154, 155, 156, 162, 163, 164, 170, 171, 172], "clean": ["Si 1.599 5.771 7.873", "Si 1.946 7.696 9.159", "Si 3.868 3.846 10.517", "Si 3.832 5.771 11.877", "Si 5.757 1.921 13.237", "Si 5.760 3.846 14.598", "Si 7.685 7.695 15.959", "Si 7.686 1.921 17.321", "Si 1.598 1.921 7.873", "Si 1.947 3.846 9.159", "Si 3.867 7.696 10.517", "Si 3.832 1.921 11.877", "Si 5.757 5.771 13.238", "Si 5.760 7.696 14.598", "Si 7.686 3.845 15.959", "Si 7.686 5.770 17.320", "Si 5.449 5.771 7.873", "Si 5.796 7.695 9.159", "Si 0.018 3.846 10.518", "Si 7.681 5.771 11.877", "Si 1.907 1.921 13.237", "Si 1.911 3.846 14.598", "Si 3.836 7.695 15.959", "Si 3.837 1.921 17.321", "Si 5.449 1.921 7.873", "Si 5.797 3.846 9.158", "Si 0.018 7.695 10.518", "Si 7.681 1.921 11.877", "Si 1.907 5.771 13.238", "Si 1.911 7.696 14.598", "Si 3.836 3.845 15.959", "Si 3.837 5.770 17.320", "H 0.125 5.770 7.671", "H 2.165 5.771 6.500", "H 2.165 1.922 6.500", "H 0.125 1.922 7.671", "H 3.975 5.770 7.671", "H 6.015 5.771 6.500", "H 3.975 1.921 7.671", "H 6.015 1.921 6.500", "Si 1.912 5.770 18.681", "Si 1.913 7.694 20.043", "Si 3.838 3.846 21.404", "Si 3.840 5.770 22.767", "Si 5.765 1.920 24.123", "Si 5.766 3.842 25.487", "Si 7.691 7.698 26.848", "Si 7.692 1.920 28.217", "Si 1.918 5.770 29.559", "Si 1.920 7.683 30.931", "Si 3.845 3.857 32.292", "Si 1.912 1.920 18.682", "Si 1.913 3.846 20.042", "Si 3.838 7.694 21.404", "Si 3.840 1.920 22.763", "Si 5.765 5.770 24.129", "Si 5.766 7.697 25.487", "Si 7.691 3.841 26.848", "Si 7.692 5.770 28.201", "Si 1.918 1.920 29.581", "Si 1.920 3.857 30.931", "Si 3.845 7.683 32.292", "Si 5.762 5.770 18.681", "Si 5.763 7.694 20.043", "Si 7.688 3.846 21.404", "Si 7.689 5.770 22.767", "Si 1.915 1.920 24.123", "Si 1.916 3.842 25.487", "Si 3.841 7.699 26.848", "Si 3.843 1.920 28.217", "Si 5.768 5.770 29.559", "Si 5.769 7.682 30.931", "Si 7.694 3.857 32.292", "Si 5.762 1.921 18.682", "Si 5.763 3.846 20.043", "Si 7.688 7.694 21.404", "Si 7.689 1.920 22.763", "Si 1.915 5.770 24.128", "Si 1.916 7.697 25.487", "Si 3.842 3.841 26.848", "Si 3.843 5.770 28.201", "Si 5.768 1.920 29.581", "Si 5.769 3.857 30.931", "Si 7.694 7.683 32.292", "Si 3.846 5.770 33.680", "Si 5.771 1.920 34.978", "Si 5.773 3.821 36.381", "Si 7.698 0.709 37.637", "Si 3.846 1.920 33.625", "Si 5.771 5.770 35.058", "Si 5.773 0.019 36.381", "Si 7.698 3.131 37.637", "Si 7.696 5.770 33.680", "Si 1.921 1.920 34.978", "Si 1.923 3.821 36.381", "Si 3.848 0.709 37.637", "Si 7.696 1.920 33.625", "Si 1.921 5.770 35.058", "Si 1.923 0.019 36.381", "Si 3.848 3.131 37.637", "Co 5.773 3.785 38.724", "Si 7.698 3.821 40.020", "Si 5.776 5.769 39.961", "Co 3.849 1.920 41.366", "Si 5.774 1.919 42.620", "Si 3.850 3.871 42.597", "Co 1.926 7.679 43.889", "Co 5.773 0.054 38.724", "Si 7.698 0.018 40.020", "Si 5.774 1.920 40.096", "Co 3.851 5.769 41.255", "Si 5.775 5.769 42.556", "Si 3.850 7.667 42.597", "Co 1.926 3.858 43.888", "Co 1.924 3.786 38.724", "Si 3.849 3.821 40.020", "Si 1.926 5.769 39.961", "Co 7.699 1.919 41.366", "Si 1.925 1.919 42.620", "Si 7.700 3.871 42.597", "Co 5.775 7.679 43.889", "Co 1.924 0.054 38.724", "Si 3.849 0.018 40.020", "Si 1.925 1.920 40.096", "Co 7.700 5.769 41.256", "Si 1.926 5.769 42.556", "Si 7.700 7.667 42.597", "Co 5.775 3.858 43.888", "Si 3.850 -0.003 45.192", "Si 1.925 1.919 45.200", "Co 7.700 5.769 46.493", "Si 3.850 3.841 45.192", "Si 1.925 5.769 45.202", "Co 7.700 1.919 46.500", "Si 7.700 -0.003 45.192", "Si 5.775 1.919 45.200", "Co 3.850 5.769 46.493", "Si 7.700 3.841 45.192", "Si 5.775 5.769 45.202", "Co 3.850 1.919 46.500", "Si 1.925 5.768 47.794", "Si 7.699 7.688 47.800", "Co 5.775 3.844 49.102", "Si 7.699 3.842 50.396", "Si 5.774 5.768 50.394", "Co 3.849 1.918 51.686", "Si 5.774 1.919 52.980", "Si 3.849 3.843 52.980", "Si 1.925 1.919 47.794", "Si 7.699 3.849 47.800", "Co 5.775 7.693 49.102", "Si 7.699 7.694 50.396", "Si 5.774 1.919 50.393", "Co 3.849 5.768 51.686", "Si 5.774 5.768 52.980", "Si 3.849 7.693 52.980", "Si 5.775 5.768 47.794", "Si 3.850 7.688 47.800", "Co 1.925 3.844 49.102", "Si 3.850 3.842 50.396", "Si 1.924 5.768 50.394", "Co 0.000 1.918 51.686", "Si 1.924 1.919 52.980", "Si 0.000 3.843 52.980", "Si 5.775 1.919 47.795", "Si 3.850 3.849 47.800", "Co 1.925 7.693 49.102", "Si 3.850 7.694 50.396", "Si 1.924 1.919 50.393", "Co 0.000 5.768 51.686", "Si 1.924 5.768 52.980", "Si 0.000 7.693 52.980"], "doped": ["Si 1.599 5.771 7.830", "Si 1.946 7.696 9.116", "Si 3.868 3.843 10.477", "Si 3.831 5.767 11.840", "Si 5.757 1.915 13.202", "Si 5.759 3.839 14.566", "Si 7.685 7.687 15.929", "Si 7.685 1.911 17.293", "Si 1.598 1.921 7.831", "Si 1.947 3.846 9.116", "Si 3.867 7.693 10.477", "Si 3.832 1.917 11.839", "Si 5.756 5.765 13.203", "Si 5.760 7.689 14.566", "Si 7.685 3.837 15.929", "Si 7.685 5.761 17.292", "Si 5.449 5.771 7.830", "Si 5.796 7.695 9.116", "Si 0.018 3.843 10.478", "Si 7.681 5.767 11.840", "Si 1.907 1.915 13.202", "Si 1.910 3.839 14.566", "Si 3.835 7.687 15.929", "Si 3.835 1.911 17.293", "Si 5.449 1.921 7.830", "Si 5.797 3.846 9.116", "Si 0.017 7.692 10.478", "Si 7.681 1.917 11.840", "Si 1.907 5.765 13.203", "Si 1.910 7.689 14.566", "Si 3.835 3.837 15.929", "Si 3.835 5.761 17.292", "H 0.125 5.770 7.628", "H 2.165 5.771 6.457", "H 2.165 1.922 6.458", "H 0.125 1.922 7.628", "H 3.975 5.770 7.628", "H 6.015 5.771 6.457", "H 3.975 1.921 7.628", "H 6.015 1.921 6.457", "Si 1.911 5.758 18.655", "Si 1.911 7.682 20.019", "Si 3.836 3.831 21.383", "Si 3.837 5.755 22.747", "Si 5.762 1.902 24.108", "Si 5.762 3.825 25.473", "Si 7.688 7.677 26.836", "Si 7.688 1.899 28.204", "Si 1.912 5.745 29.555", "Si 1.914 7.662 30.923", "Si 3.840 3.822 32.284", "Si 1.911 1.909 18.656", "Si 1.911 3.833 20.019", "Si 3.836 7.680 21.382", "Si 3.837 1.905 22.745", "Si 5.762 5.753 24.112", "Si 5.762 7.679 25.474", "Si 7.688 3.822 26.835", "Si 7.688 5.748 28.193", "Si 1.912 1.899 29.572", "Si 1.910 3.830 30.930", "Si 3.839 7.662 32.285", "Si 5.760 5.758 18.655", "Si 5.761 7.682 20.019", "Si 7.686 3.831 21.383", "Si 7.687 5.755 22.748", "Si 1.913 1.902 24.108", "Si 1.913 3.825 25.473", "Si 3.838 7.678 26.840", "Si 3.839 1.902 28.208", "Si 5.765 5.745 29.555", "Si 5.764 7.662 30.923", "Si 7.689 3.829 32.305", "Si 5.761 1.909 18.656", "Si 5.761 3.833 20.019", "Si 7.686 7.680 21.383", "Si 7.687 1.905 22.745", "Si 1.913 5.753 24.112", "Si 1.914 7.679 25.474", "Si 3.838 3.822 26.836", "Si 3.838 5.747 28.196", "Si 5.766 1.899 29.572", "Si 5.770 3.830 30.930", "Si 7.689 7.664 32.284", "Si 3.840 5.743 33.663", "Si 5.764 1.891 34.990", "Si 5.760 3.790 36.394", "S 7.691 0.704 37.600", "Si 3.840 1.891 33.632", "Si 5.761 5.726 35.053", "Si 5.619 -0.019 36.371", "Si 7.691 3.222 37.683", "Si 7.690 5.759 33.679", "Si 1.916 1.891 34.990", "Si 1.923 3.791 36.394", "Si 3.841 0.752 37.707", "Si 7.689 1.886 33.639", "Si 1.920 5.727 35.053", "Si 2.065 -0.019 36.371", "Si 3.841 3.143 37.665", "Co 5.783 3.836 38.711", "Si 7.692 3.884 40.040", "Si 5.776 5.787 39.962", "Co 3.843 1.915 41.306", "Si 5.761 1.932 42.590", "Si 3.844 3.858 42.588", "Co 1.924 7.700 43.886", "Co 5.842 0.030 38.662", "Si 7.691 0.004 40.096", "Si 5.769 1.938 40.023", "Co 3.843 5.786 41.281", "Si 5.758 5.775 42.564", "Si 3.845 7.696 42.600", "Co 1.924 3.856 43.886", "Co 1.900 3.836 38.711", "Si 3.842 3.864 40.010", "Si 1.911 5.787 39.962", "Co 7.693 1.935 41.324", "Si 1.925 1.933 42.590", "Si 7.694 3.858 42.607", "Co 5.765 7.700 43.886", "Co 1.841 0.029 38.661", "Si 3.842 -0.020 39.999", "Si 1.918 1.937 40.023", "Co 7.693 5.785 41.324", "Si 1.929 5.775 42.564", "Si 7.694 7.706 42.624", "Co 5.766 3.856 43.886", "Si 3.845 0.004 45.190", "Si 1.923 1.927 45.194", "Co 7.696 5.775 46.488", "Si 3.845 3.846 45.190", "Si 1.923 5.778 45.194", "Co 7.696 1.924 46.497", "Si 7.694 0.005 45.191", "Si 5.769 1.927 45.194", "Co 3.846 5.774 46.493", "Si 7.695 3.847 45.189", "Si 5.769 5.778 45.194", "Co 3.846 1.926 46.502", "Si 1.920 5.769 47.790", "Si 7.697 7.694 47.798", "Co 5.773 3.848 49.103", "Si 7.697 3.844 50.393", "Si 5.774 5.772 50.397", "Co 3.849 1.918 51.686", "Si 5.774 1.919 52.980", "Si 3.850 3.843 52.980", "Si 1.920 1.925 47.795", "Si 7.697 3.853 47.800", "Co 5.773 7.695 49.096", "Si 7.697 7.694 50.392", "Si 5.774 1.920 50.397", "Co 3.849 5.768 51.686", "Si 5.774 5.768 52.980", "Si 3.850 7.693 52.980", "Si 5.772 5.769 47.790", "Si 3.847 7.695 47.799", "Co 1.922 3.848 49.102", "Si 3.848 3.843 50.393", "Si 1.924 5.772 50.397", "Co 0.000 1.918 51.686", "Si 1.924 1.919 52.980", "Si 0.000 3.843 52.980", "Si 5.772 1.925 47.795", "Si 3.847 3.853 47.802", "Co 1.922 7.695 49.096", "Si 3.848 7.695 50.391", "Si 1.924 1.920 50.397", "Co 0.000 5.768 51.686", "Si 1.924 5.768 52.980", "Si 0.000 7.693 52.980"]}, "notes_on_the_results": {"warnings": ["At the interface r²SCAN puts S 0.29 eV lower as an interstitial, so the main values aren't those of its lowest site.", "On some of the other sites r²SCAN's Fermi level reaches a band edge, which limits their shifts.", "A form of the main sites' sort that r²SCAN puts up to 0.4 eV lower was set aside, in which an atom beside S bonds to one beside its copy in the next cell. Where such forms were tried in a wider cell of bulk-like Si, they didn't survive.", "Inside CoSi₂, r²SCAN puts S 0.14 eV lower in place of Co, so the main value from there isn't counted from its lowest site.", "In r²SCAN the segregation energy from CoSi₂ changes by +0.20 eV at the lower density, so the main value isn't a lone dopant's.", "1 of the relaxed structures had rearranged the cell in a way that also lowers the clean one, and was set aside. So the clean structure isn't the lowest of its composition."]}, "run_times": ["r²SCAN relaxation in our DFT code, 38 runs (172 to 344 atoms): 153 to 602 s each on 16 vCPUs (AMD EPYC).", "search of the dopant's sites with the learned potential PET-MAD (172 atoms): 811 s on 16 vCPUs (AMD EPYC).", "r²SCAN single point in our DFT code, 32 runs (2 to 344 atoms): 3 to 700 s each on 16 vCPUs (AMD EPYC, Intel Xeon).", "run in our DFT code that needed a larger machine, 5 runs (172 atoms): 416 to 471 s each on 32 vCPUs (AMD EPYC).", "HSE06 single point in our DFT code, 6 runs (172 to 173 atoms): 430 to 656 s each on 60 vCPUs (Intel Xeon).", "HSE06 single point in our DFT code, 6 runs (172 to 173 atoms): 307 to 393 s each on 32 vCPUs (AMD EPYC).", "HSE06 single point in our DFT code (2 atoms): 7 s on 16 vCPUs (AMD EPYC).", "r²SCAN band edges of a bulk crystal in our DFT code, 2 runs (2 atoms): 5 s each on 16 vCPUs (AMD EPYC).", "HSE06 band edges of a bulk crystal in our DFT code (2 atoms): 7 s on 16 vCPUs (AMD EPYC)."]}